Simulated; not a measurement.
{"formula": "Mg5PdCu4", "space_group": "P4/mmm", "property": "Bader charges", "method": {"name": "r²SCAN, with Bader's analysis of the density", "program": "our DFT code", "known_error": "In our tests on over 100 crystals, our DFT code's and VASP's mean charges of an element differed by 0.01 e in the median, and by about 0.3 e at most, in perchlorates, where our DFT code's match a calculation with all the electrons."}, "notes": ["Sites are numbered by element in the order of the structure's list, and are given only where an element's atoms differ by 0.05 e or more.", "A Bader charge is not an oxidation state: in a salt it's usually smaller, and in an alloy it also counts how the atoms share the space.", "Our own script averages the atoms' charges, and gives any maximum of the density on a bond between two like atoms of a non-metal or metalloid to those atoms.", "Electrons between the atoms, as in an electride, count as an atom's unless the density has a maximum there."], "structure": {"cell": {"a": 3.133, "c": 15.601}, "sites": [["Mg", "1a", 0, 0, 0], ["Mg", "2g", 0, 0, 0.199], ["Mg", "2g", 0, 0, 0.399], ["Pd", "1d", 0.5, 0.5, 0.5], ["Cu", "2h", 0.5, 0.5, 0.0993], ["Cu", "2h", 0.5, 0.5, 0.2981]], "relaxed_in": "r²SCAN", "starting_structure": "a calculated one from the Alexandria database"}, "values": {"mean_charges_e": {"Mg": 1.56, "Pd": -1.73, "Cu": -1.52}, "charges_of_unlike_sites_e": {"Cu1": -1.55, "Cu2": -1.49}, "mean_basin_volumes_Å3": {"Mg": 5.8, "Pd": 26.6, "Cu": 24.4}}, "ground_state": {"method": "r²SCAN", "program": "our DFT code", "energy_above_hull_meV_per_atom": 52, "magnetic_order": "none"}, "run_times": {"this_property": ["Our DFT code, r²SCAN single point with Bader charges (10 atoms, 576 k-points): 25 s on 4 vCPUs (AMD EPYC)."]}}